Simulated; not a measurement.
{"formula": "In3WO7", "space_group": "P1", "property": "phonon spectrum", "method": {"name": "harmonic phonons by finite displacements in r²SCAN+U", "program": "Our DFT code for the forces and phonopy 4.13 for the interpolation, with our own scripts for the force constants and sums", "known_error": "In our tests of r²SCAN, 11 of 136 crystals with a measured structure had an imaginary mode, and in 7 crystals whose lowest mode was at 20i to 73i cm⁻¹, VASP's lay within 9 cm⁻¹ of it."}, "notes": ["The force constants are from frozen waves at 8 distinct wavevectors, on a superlattice that is at least 12 Å across.", "The LO–TO splitting is from Born charges and ε∞ found by perturbation theory in our DFT code with PBEsol+U, on the crystal as relaxed in PBEsol+U, with a U of 6.2 eV on W, so the longitudinal modes and the highest frequency are less sure than the rest.", "The optical frequencies at Γ are without the shift of the longitudinal modes.", "The zone's boundary is listed only where a wave doubles the cell.", "The dispersion's lines are in the reciprocal axes of the conventional cell, and run from Γ up to the wave that doubles the primitive cell. A point with * is interpolated, which is least sure for the lowest branches, and can make a real mode imaginary. At ζ = 0 the longitudinal modes have their shift for that direction.", "A negative frequency is an imaginary one.", "Wavevectors q are in the reciprocal axes of the conventional cell.", "The values leave out spin–orbit coupling.", "The remaining notes are on the crystal's structure and ground state.", "The gap in r²SCAN+U may be too narrow, but a U on Mo or W can also open a gap in a crystal that is really a metal.", "The magnetic orders were compared without spin–orbit coupling, which is strong on W, and can change which is lowest.", "r²SCAN+U can choose the wrong magnetic order, or give one to a crystal that really has none.", "A U can give moments to a compound with one d electron that really has none, as it does the metal SrVO₃, and VO₂, whose ions really pair.", "With a U, an order of the d orbitals can distort a crystal far more than it really does."], "caution": "Some of these results are doubtful; see the notes after them.", "structure": {"cell": {"a": 6.184, "b": 6.353, "c": 7.195, "alpha": 89.95, "beta": 89.95, "gamma": 71.29}, "sites": [["In", "1a", 0, 0, 0], ["In", "1a", 0.0063, 0.9527, 0.5007], ["In", "1a", 0.4748, 0.4747, 0.4954], ["In", "1a", 0.4873, 0.9997, 0.7533], ["In", "1a", 0.5186, 0.9523, 0.2532], ["In", "1a", 0.533, 0.4777, 0.9956], ["W", "1a", 0.0085, 0.4732, 0.2528], ["W", "1a", 0.9991, 0.4798, 0.7546], ["O", "1a", 0.0575, 0.5689, 0.504], ["O", "1a", 0.0982, 0.1348, 0.7257], ["O", "1a", 0.1148, 0.1471, 0.2858], ["O", "1a", 0.3088, 0.4659, 0.2163], ["O", "1a", 0.3187, 0.4138, 0.7788], ["O", "1a", 0.3815, 0.822, 0.5091], ["O", "1a", 0.3844, 0.833, 0.9956], ["O", "1a", 0.6211, 0.1199, 0.4961], ["O", "1a", 0.6229, 0.1298, 0.0088], ["O", "1a", 0.6873, 0.5438, 0.2772], ["O", "1a", 0.6984, 0.4889, 0.7163], ["O", "1a", 0.8934, 0.8081, 0.7832], ["O", "1a", 0.9102, 0.8202, 0.2273], ["O", "1a", 0.9484, 0.3756, 0.0044]], "relaxed_in": "r²SCAN+U (U = 3 eV on W)", "starting_structure": "a calculated one from the Alexandria database"}, "values": {"has_imaginary_modes": true, "most_imaginary_frequency_cm-1": -42, "most_imaginary_at": "q = (1/2, 1/2, 0)", "highest_frequency_cm-1": 907, "optical_frequencies_at_gamma_cm-1": [65, 74, 80, 86, 88, 96, 102, 105, 117, 125, 126, 136, 144, 148, 151, 152, 159, 185, 186, 187, 187, 191, 204, 206, 212, 219, 233, 266, 272, 287, 292, 293, 297, 309, 319, 320, 340, 352, 366, 367, 375, 392, 401, 410, 421, 440, 450, 459, 480, 504, 512, 524, 535, 536, 591, 591, 618, 659, 665, 727, 749, 855, 906], "highest_longitudinal_frequency_at_gamma_cm-1": 907, "frequencies_at_zone_boundary_cm-1": {"q = (1/2, 1/2, 0)": [-42, 54, 61, 75, 81, 93, 94, 97, 102, 107, 113, 115, 120, 126, 128, 130, 139, 148, 154, 159, 179, 186, 189, 196, 201, 216, 221, 230, 234, 245, 246, 262, 277, 285, 298, 304, 305, 324, 325, 338, 339, 359, 365, 368, 383, 383, 439, 440, 450, 457, 465, 492, 510, 516, 548, 559, 568, 575, 639, 646, 677, 694, 744, 805, 821, 896], "q = (0, 0, 1/2)": [-15, 14, 61, 64, 70, 74, 95, 97, 100, 105, 117, 118, 127, 128, 131, 144, 150, 153, 162, 164, 168, 170, 183, 186, 193, 202, 204, 208, 213, 215, 271, 274, 288, 292, 301, 303, 317, 318, 339, 340, 372, 375, 382, 382, 402, 402, 431, 432, 446, 448, 462, 464, 512, 514, 529, 531, 578, 580, 623, 627, 654, 658, 762, 768, 878, 887], "q = (1/2, 0, 1/2)": [19, 30, 68, 70, 84, 85, 94, 98, 105, 113, 118, 119, 126, 131, 133, 139, 149, 150, 161, 164, 174, 176, 184, 188, 191, 194, 204, 207, 221, 223, 256, 258, 273, 274, 300, 301, 327, 328, 349, 350, 372, 373, 398, 399, 401, 404, 423, 424, 433, 438, 460, 462, 502, 503, 529, 531, 591, 592, 630, 635, 694, 699, 772, 773, 865, 875], "q = (1/2, 1/2, 1/2)": [20, 32, 54, 65, 85, 89, 95, 98, 103, 108, 111, 117, 117, 121, 132, 133, 136, 140, 165, 168, 181, 184, 193, 195, 205, 207, 207, 212, 229, 231, 255, 258, 289, 290, 303, 307, 322, 326, 336, 338, 348, 349, 361, 363, 397, 401, 436, 436, 458, 459, 469, 472, 498, 500, 549, 550, 587, 590, 628, 634, 693, 698, 767, 768, 863, 874], "q = (0, 1/2, 1/2)": [22, 26, 74, 76, 83, 85, 93, 96, 104, 110, 113, 120, 126, 127, 131, 134, 152, 154, 162, 165, 171, 174, 183, 185, 199, 199, 208, 213, 232, 236, 259, 262, 279, 282, 301, 303, 311, 313, 330, 331, 359, 362, 377, 378, 399, 404, 435, 436, 448, 450, 479, 479, 502, 503, 534, 536, 597, 600, 628, 634, 651, 655, 755, 761, 876, 884], "q = (1/2, 0, 0)": [47, 49, 64, 67, 79, 88, 92, 94, 107, 111, 119, 122, 128, 132, 134, 143, 148, 153, 166, 170, 171, 177, 184, 189, 199, 201, 209, 210, 237, 239, 243, 258, 276, 284, 291, 301, 312, 330, 338, 355, 362, 372, 388, 396, 406, 411, 416, 433, 436, 452, 459, 471, 491, 512, 518, 539, 574, 603, 621, 647, 678, 697, 744, 818, 825, 897], "q = (0, 1/2, 0)": [52, 63, 65, 66, 76, 82, 90, 100, 102, 108, 113, 121, 126, 128, 130, 139, 143, 151, 155, 168, 170, 179, 183, 191, 204, 205, 222, 225, 232, 253, 255, 272, 273, 278, 313, 319, 320, 322, 327, 340, 345, 360, 365, 376, 384, 395, 418, 423, 443, 467, 472, 492, 512, 520, 540, 544, 578, 580, 611, 654, 657, 671, 726, 749, 857, 905]}, "dispersion_cm-1": {"(ζ, 0, 0)": {"ζ = 0": [0, 0, 0, 65, 74, 83, 88, 90, 96, 102, 111, 117, 125, 126, 136, 144, 149, 151, 152, 179, 185, 186, 187, 189, 198, 205, 206, 214, 230, 233, 266, 272, 287, 292, 297, 309, 319, 320, 340, 348, 362, 366, 370, 392, 396, 406, 410, 435, 450, 454, 463, 480, 504, 513, 524, 536, 561, 591, 599, 618, 665, 726, 728, 771, 855, 906], "ζ = 1/4*": [39, 41, 67, 71, 78, 84, 89, 91, 102, 104, 114, 120, 126, 128, 131, 137, 142, 151, 153, 175, 178, 186, 188, 197, 200, 205, 208, 220, 222, 234, 256, 268, 272, 290, 297, 311, 319, 324, 336, 351, 360, 365, 384, 394, 399, 403, 421, 433, 438, 457, 461, 473, 500, 515, 518, 537, 568, 601, 612, 635, 657, 717, 738, 786, 848, 902], "ζ = 1/2": [47, 49, 64, 67, 79, 88, 92, 94, 107, 111, 119, 122, 128, 132, 134, 143, 148, 153, 166, 170, 171, 177, 184, 189, 199, 201, 209, 210, 237, 239, 243, 258, 276, 284, 291, 301, 312, 330, 338, 355, 362, 372, 388, 396, 406, 411, 416, 433, 436, 452, 459, 471, 491, 512, 518, 539, 574, 603, 621, 647, 678, 697, 744, 818, 825, 897]}, "(0, ζ, 0)": {"ζ = 0": [0, 0, 0, 65, 74, 81, 88, 92, 96, 102, 117, 122, 126, 129, 137, 144, 151, 152, 156, 177, 185, 186, 187, 190, 203, 204, 210, 214, 222, 250, 266, 272, 287, 292, 295, 307, 310, 319, 321, 340, 352, 366, 375, 380, 393, 410, 413, 422, 450, 456, 479, 496, 504, 516, 524, 536, 576, 591, 598, 644, 663, 667, 727, 749, 855, 906], "ζ = 1/4*": [40, 43, 57, 73, 78, 81, 86, 88, 97, 98, 116, 122, 126, 130, 136, 143, 145, 151, 157, 178, 180, 186, 190, 191, 203, 206, 211, 214, 228, 245, 259, 271, 281, 287, 300, 304, 319, 325, 333, 338, 342, 358, 368, 379, 397, 406, 414, 424, 442, 461, 481, 493, 508, 518, 528, 539, 578, 585, 607, 648, 662, 669, 727, 749, 856, 905], "ζ = 1/2": [52, 63, 65, 66, 76, 82, 90, 100, 102, 108, 113, 121, 126, 128, 130, 139, 143, 151, 155, 168, 170, 179, 183, 191, 204, 205, 222, 225, 232, 253, 255, 272, 273, 278, 313, 319, 320, 322, 327, 340, 345, 360, 365, 376, 384, 395, 418, 423, 443, 467, 472, 492, 512, 520, 540, 544, 578, 580, 611, 654, 657, 671, 726, 749, 857, 905]}, "(0, 0, ζ)": {"ζ = 0": [0, 0, 0, 67, 74, 80, 87, 94, 96, 105, 106, 120, 125, 126, 138, 144, 147, 151, 153, 159, 185, 186, 187, 190, 191, 204, 206, 212, 219, 233, 272, 274, 292, 293, 297, 307, 319, 320, 327, 352, 366, 367, 375, 392, 396, 401, 421, 431, 440, 451, 459, 480, 512, 515, 535, 536, 556, 591, 616, 618, 659, 665, 749, 768, 855, 906], "ζ = 1/4*": [30, 36, 41, 67, 69, 74, 90, 93, 100, 104, 111, 115, 116, 126, 140, 143, 148, 154, 158, 167, 173, 180, 185, 187, 197, 199, 205, 209, 216, 228, 270, 275, 290, 293, 298, 305, 317, 319, 332, 345, 369, 372, 381, 383, 398, 405, 423, 433, 444, 448, 459, 474, 511, 514, 532, 533, 564, 588, 620, 622, 657, 662, 754, 770, 862, 900], "ζ = 1/2": [-15, 14, 61, 64, 70, 74, 95, 97, 100, 105, 117, 118, 127, 128, 131, 144, 150, 153, 162, 164, 168, 170, 183, 186, 193, 202, 204, 208, 213, 215, 271, 274, 288, 292, 301, 303, 317, 318, 339, 340, 372, 375, 382, 382, 402, 402, 431, 432, 446, 448, 462, 464, 512, 514, 529, 531, 578, 580, 623, 627, 654, 658, 762, 768, 878, 887]}}, "density_of_states": {"bin_width_cm-1": 50, "percent_of_modes": [2, 10, 14, 11, 8, 7, 8, 7, 6, 5, 6, 3, 3, 3, 1, 2, 1, 2, 0], "percent_imaginary": 0.1}, "mean_frequency_cm-1": null, "zero_point_energy_meV_per_atom": null, "vibrational_entropy_J_per_K_mol_atoms": null, "isochoric_heat_capacity_J_per_K_mol_atoms": null}, "ground_state": {"method": "r²SCAN+U", "program": "our DFT code", "energy_above_hull_meV_per_atom": 81, "magnetic_order": "antiferromagnetic"}, "notes_on_the_results": {"notes": ["There are imaginary modes at 2 of the 8 wavevectors that were calculated. The lowest calculated mode is 42i cm⁻¹ at q = (1/2, 1/2, 0). It has 57% of its kinetic energy on O and 43% on In. O moves furthest. So the crystal would distort at 0 K, unless zero-point motion prevents it. Heat can make such a structure stable, which harmonic phonons can't show.", "The sums over the modes don't count as values, since they need every mode to be real. With every imaginary mode taken as a real one of the same size, the sums over the zone give a mean frequency of 323 cm⁻¹, a zero-point energy of 60.0 meV per atom, and at 298 K an entropy of 23.1 and a heat capacity of 19.8 J/(K·mol of atoms).", "The forces are those of its calculated antiferromagnetic order at 0 K.", "Its d or f orbitals are ordered, and how its modes split depends on which of their states the search found.", "The remaining notes are on the crystal's structure and ground state.", "The crystal's structure is within 0.1 Å of space group P2_1.", "The crystal's relaxation began in space group C222_1 with 22 atoms in the primitive cell, and didn't keep that symmetry."]}, "run_times": {"this_property": ["Our DFT code, r²SCAN+U single point, 595 runs (spin-polarised): from 56 s (44 atoms, 72 k-points) to 9.1 min (88 atoms, 36 k-points) on 16 vCPUs, summing to 42 h.", "Our DFT code, PBEsol+U single point, 3 runs (44 atoms, spin-polarised): from 22 s (20 k-points) to 59 s (84 k-points) on 16 vCPUs (Intel Xeon), summing to 1.8 min.", "Our DFT code, PBEsol+U search for the lowest filling of the orbitals (44 atoms, 6 k-points, spin-polarised, light settings): 5.8 min on 4 vCPUs (Intel Xeon).", "Our DFT code, PBEsol+U relaxation (44 atoms, 20 k-points, spin-polarised, 7 steps): 52 s on 16 vCPUs (Intel Xeon).", "Our DFT code, PBEsol+U single point with band energies, 2 runs (44 atoms, 84 k-points, spin-polarised): 37 s (bands at 7 k-points) and 2.7 min (bands at 84 k-points) on 16 vCPUs.", "Our DFT code, PBEsol+U DFPT permittivity and Born charges with their ground state (44 atoms, 45 k-points, further k-points of its own for the field's response, spin-polarised): 6.7 min on 16 vCPUs (Intel Xeon).", "phonopy, phonon spectrum and thermal properties from given force constants (22 atoms): 12 s on 4 vCPUs (AMD EPYC).", "phonopy, phonon density of states from given force constants (22 atoms): 6 s on 4 vCPUs (AMD EPYC).", "phonopy, phonon dispersion from given force constants (22 atoms): 3 s on 4 vCPUs (AMD EPYC).", "Together these used 670 vCPU-hours."]}}